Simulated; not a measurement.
{"formula": "CrF2", "space_group": "P2_1/c", "property": "magnetic ordering temperature, exchange couplings and magnons", "method": {"name": "r²SCAN+U (U = 1 eV on Cr) fit to collinear orders' energies, with a classical Monte Carlo", "program": "The DFT code and UppASD 6.0.2", "known_error": "On oxides and fluorides with a U it was mostly too low, and came within a quarter of the measured ordering temperature for 7 of 9 in our first test but only 1 of 11 in a second, where it gave 0.1 to 2 times the measured one, and it was far too high for a ferromagnetic iodide."}, "notes": ["The couplings are from the energies of collinear orders, with the relaxed crystal held. 33 runs were made, in cells of up to 24 atoms. The k-meshes have 32 to 120 points.", "The Curie–Weiss temperature is much rougher than an ordering temperature, and can have the wrong sign where couplings compete.", "A coupling's neighbours are the number of such pairs that an atom of its first site has, on average.", "With the same couplings, quantum spins S would have mean-field and Curie–Weiss temperatures (S + 1)/S times as large as these classical ones.", "With a U the couplings and magnons may still be too strong. Classical spins order too low, which can hide that in the temperature.", "The remaining notes are on the crystal's structure and ground state.", "In our tests on five chlorides and bromides, the gap in r²SCAN with a U was up to 1.5 eV too narrow. We have tested no fluoride, whose gap may be several eV too narrow.", "r²SCAN+U can choose the wrong magnetic order, or give one to a crystal that really has none."], "caution": "The crystal's structure or ground state is in some doubt; see the notes after the results.", "structure": {"cell": {"a": 3.57, "b": 4.679, "c": 5.533, "beta": 122.04}, "sites": [["Cr", "2a", 0, 0, 0], ["F", "4e", 0.2473, 0.1969, 0.7949]], "relaxed_in": "r²SCAN+U (U = 1 eV on Cr)", "starting_structure": "a measured one from the Crystallography Open Database"}, "values": {"curie_temperature_K": 32, "mean_field_temperature_K": 47, "curie_weiss_temperature_K": 47, "model_keeps_the_order": true, "magnon_bandwidth_meV": 12, "spin_wave_stiffness_meV_Å2": 11, "exchange_stiffness_pJ_per_m": 0.47, "mean_spins_with_what_they_induce_μB": {"Cr": 4.0}, "chief_couplings": [{"pair": "Cr–Cr", "distance_Å": 3.57, "neighbours": 2, "J_meV": 3.74}, {"pair": "Cr–Cr", "distance_Å": 3.62, "neighbours": 4, "J_meV": -0.08}, {"pair": "Cr–Cr", "distance_Å": 3.92, "neighbours": 4, "J_meV": 1.09}, {"pair": "Cr–Cr", "distance_Å": 4.68, "neighbours": 2, "J_meV": 0.08}, {"pair": "Cr–Cr", "distance_Å": 4.73, "neighbours": 2, "J_meV": 0.05}, {"pair": "Cr–Cr", "distance_Å": 5.53, "neighbours": 2, "J_meV": 0.02}, {"pair": "Cr–Cr", "distance_Å": 5.89, "neighbours": 2, "J_meV": 0.02}, {"pair": "Cr–Cr", "distance_Å": 6.03, "neighbours": 4, "J_meV": 0.02}, {"pair": "Cr–Cr", "distance_Å": 6.57, "neighbours": 4, "J_meV": 0.02}, {"pair": "Cr–Cr", "distance_Å": 6.66, "neighbours": 2, "J_meV": 0.06}, {"pair": "Cr–Cr", "distance_Å": 7.14, "neighbours": 2, "J_meV": 0.02}, {"pair": "Cr–Cr", "distance_Å": 7.25, "neighbours": 2, "J_meV": 0.02}]}, "measured": ["The measured magnetic order is antiferromagnetic, with the cell's two Cr moments opposed, at 4.2 K, by neutron diffraction, on a powder (Cable et al., Physical Review, 1960).", "The measured Néel temperature is 48.7 K, by neutron diffraction, on a powder (Chatterji and Hansen, arXiv:1106.1349, 2011).", "A real order can be non-collinear, or repeat over a longer distance than any of the few arrangements that are calculated."], "ground_state": {"method": "r²SCAN+U", "program": "dft", "energy_above_hull_meV_per_atom": 14, "magnetic_order": "ferromagnetic"}, "notes_on_the_results": {"notes": ["They are fitted to E = −Σ J e·e over pairs of unit vectors, so a positive J favours parallel spins. There are 16 couplings, out to 7.2 Å, which take in those of longer bonds. Of the couplings, 4 are too small to tell from none, and taken as none. The fit misses the energies by 0.01 meV per spin, where those energies span 12 meV per spin.", "All of one atom's couplings add up to: Cr +12.2 meV.", "In the model this order is stable against every small turn, so no spiral, canting or other order lies lower.", "The magnons are from linear spin-wave theory without anisotropy. Their stiffness is the geometric mean of three principal values that run from 6.1 to 32 meV Å².", "The remaining notes are on the crystal's structure and ground state.", "The lowest calculated mixture of competing phases rests on the fitted energy of Cr, with which that metal's compounds are usually off by 0.1 eV for each of its atoms, and seldom by over 0.3. Alloys and other metal-rich compounds of Cr are left out in r²SCAN+U, and one of them might lower the mixture."]}, "run_times": {"this_property": ["r²SCAN+U single point, 20 runs (spin-polarised): from 9 s (6 atoms, 120 k-points) to 23 s (24 atoms, 32 k-points) on 4 vCPUs (AMD EPYC), summing to 4.2 min.", "r²SCAN+U single point, 13 runs (24 atoms, spin-polarised): from 7 s to 17 s (both of those: 36 k-points) on 16 vCPUs, summing to 2.3 min.", "UppASD, classical Heisenberg Monte Carlo temperature scan with the model's ground state and spin waves (2 spins and 32 couplings per cell, supercells of some thousands of spins): 27 s on 16 vCPUs (AMD EPYC).", "Together these used 61 vCPU-minutes."]}}